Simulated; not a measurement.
{"formula": "Er2B2O5Cl2", "space_group": "Pbam", "property": "effective masses", "method": {"name": "r²SCAN without spin–orbit coupling or phonons, as the bare bands' conductivity masses, averaged over each edge's carriers at 300 K", "program": "Our DFT code and BoltzTraP2 26.3.1", "known_error": "We have no test on bands as narrow as its holes', whose masses depend strongly on the functional, and whose real carriers often hop as small polarons."}, "notes": ["A carrier's mass is the harmonic mean over directions.", "The distance to the next band is the least at one k-point, among the states within 0.1 eV of the edge.", "A density-of-states mass gives the effective density of states at 300 K, and can lie under the conductivity mass where a band isn't parabolic.", "Real 4f levels, which are left out, can lie within the gap, and then take the place of a band edge.", "Values are capped at 50 mₑ. A heavier mass is only rough, and the interpolation's noise can make it far too light.", "The remaining notes are on the crystal's structure and ground state.", "Er is calculated as trivalent, with its 4f electrons held in the core, so their moment and levels are left out. Its PAW file is pslibrary's, regenerated with an added f projector that was set by agreement with VASP.", "The gap in r²SCAN is usually too narrow, but the 4f levels that are left out, above all Pr's and Tb's, can really lie inside a wide gap, and make the real one narrower still."], "structure": {"cell": {"a": 9.99, "b": 14.765, "c": 5.257}, "sites": [["Er", "4g", 0.0299, 0.1211, 0], ["Er", "4g", 0.07, 0.6087, 0], ["B", "4g", 0.1972, 0.2669, 0], ["B", "4g", 0.2446, 0.9342, 0], ["O", "4g", 0.0617, 0.2757, 0], ["O", "4g", 0.128, 0.4634, 0], ["O", "4g", 0.1335, 0.9876, 0], ["O", "4g", 0.2125, 0.84, 0], ["O", "4g", 0.2425, 0.1803, 0], ["Cl", "4h", 0.0097, 0.1309, 0.5], ["Cl", "4h", 0.0859, 0.6108, 0.5]], "relaxed_in": "r²SCAN", "starting_structure": "a measured one from the Crystallography Open Database"}, "values": {"electron_mass_mₑ": 1.4, "electron_masses_by_direction_mₑ": {"along c": 1.1, "along a": 1.4, "along b": 2.0}, "electron_density_of_states_mass_mₑ": 1.4, "effective_density_of_conduction_states_at_300_K_per_cm3": 4.1e+19, "conduction_bottom_at": "Γ", "distance_to_the_next_conduction_band_eV": 0.0, "hole_mass_mₑ": 18, "hole_masses_by_direction_mₑ": {"along b": 9.0, "along c": 26, "along a": "over 50"}, "hole_density_of_states_mass_mₑ": 15, "effective_density_of_valence_states_at_300_K_per_cm3": 1.5e+21, "valence_top_at": "Γ", "distance_to_the_next_valence_band_eV": 0.0}, "ground_state": {"method": "r²SCAN", "program": "our DFT code", "energy_above_hull_meV_per_atom": 6, "magnetic_order_without_4f_moments": "none"}, "notes_on_the_results": {"notes": ["Holes, whose edge lies at Γ: 9.03 mₑ along b, 25.8 along c and 60 along a, with a harmonic mean of 18.1. Their density-of-states mass, with all bands and valleys, is 15.4 mₑ. At the edge's own wavevector, the next band lies 0.01 eV lower. Among the states within 0.1 eV of the edge, that vertical distance falls to zero."]}, "run_times": {"this_property": ["Our DFT code, r²SCAN single point with band energies, 5 runs (44 atoms, 16 k-points): from 20 s (bands at 22 k-points) to 1.9 min (bands at 320 k-points) on 16 vCPUs (AMD EPYC), summing to 6.0 min.", "BoltzTraP2, band interpolation and Boltzmann transport (44 atoms, 18 bands, 271 irreducible k-points): 3 s on 4 vCPUs (AMD EPYC).", "Together these used 96 vCPU-minutes."]}}